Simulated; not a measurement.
{"formula": "ScPd8Sn2", "space_group": "Immm", "property": "Mössbauer parameters", "of": {"nucleus": "119Sn"}, "method": {"name": "r²SCAN", "program": "dft", "known_error": "In our tests its isomer shifts missed 27 measured ones by 0.12 mm/s on average, and its splittings were typically a quarter off, and too large for tin(II)."}, "notes": ["The parameters are for atoms at rest. Velocities are for the γ ray of 23.87 keV. The splitting has the sign of eQVzz, for the excited level's tabulated quadrupole moment Q of −132 mb (Stone, IAEA, INDC(NDS)-0833, 2021).", "The isomer shift is against CaSnO₃ or SnO₂, from the density at the nucleus by a straight line that is fitted to the measured shifts of 27 sites. How well it ranks similar crystals hasn't been tested.", "Spin–orbit coupling is left out, which can move the gradients at and beside Sn. In our tests it moved some heavy elements' by next to nothing, and Bi's in Bi₂Se₃ by over half.", "Where the asymmetry is near 1, the signs and Vzz's axis say little."], "values": {"sites": {"Sn": {"isomer_shift_mm_per_s": 1.58, "quadrupole_splitting_mm_per_s": 0.41, "Vzz_1e21_V_per_m2": 4.3, "asymmetry": 0.99}}}, "structure": {"cell": {"a": 4.058, "b": 7.387, "c": 12.298}, "sites": [["Sc", "2a", 0, 0, 0], ["Pd", "4h", 0, 0.2191, 0.5], ["Pd", "4j", 0.5, 0, 0.1513], ["Pd", "8l", 0, 0.2636, 0.1647], ["Sn", "4i", 0, 0, 0.3244]], "relaxed_in": "r²SCAN", "starting_structure": "a calculated one from the Alexandria database"}, "ground_state": {"method": "r²SCAN", "program": "dft", "energy_above_hull_meV_per_atom": 34, "magnetic_order": "none"}, "notes_on_the_results": {"notes": ["At Sn the asymmetry is so near 1 that the quadrupole splitting and Vzz have no sign.", "By Löwdin's projections, Sn's valence shell holds 1.36 s and 2.68 p electrons, of which the p orbital along the axis of Vzz holds 0.87 electrons, and the two across it 0.91 each on average. These counts move charge from anions to cations, so they compare only between sites with like neighbours, and to about 0.03 electron. In our tests an imbalance of under 0.2 electron followed the gradient poorly. In a few test crystals an s electron was worth about +3.6 mm/s of shift, and a p electron −0.4."]}, "run_times": {"this_property": ["r²SCAN single point with electric field gradients (11 atoms, 1,080 k-points): 10 s on 16 vCPUs (AMD EPYC).", "r²SCAN single point with electric field gradients (11 atoms, 480 k-points): 30 s on 4 vCPUs (AMD EPYC).", "r²SCAN single point (11 atoms, 480 k-points): 53 s on 4 vCPUs (AMD EPYC).", "Together these used 8.2 vCPU-minutes."]}}